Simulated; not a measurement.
{"formula": "Na2AlSi3O8(OH)", "space_group": "P-1", "property": "phonon spectrum", "method": {"name": "harmonic phonons by finite displacements in r²SCAN", "program": "The DFT code for the forces and phonopy 4.13 for the interpolation, with our own scripts for the force constants and sums", "known_error": "In our tests of r²SCAN on insulators without moments, the highest optical frequency at Γ, without any longitudinal shift, was typically 1.3% from the measured one (91 crystals) and the entropy at 298 K 1.2% (62), with nine in ten within about 6 and 4%, but one soft polar mode was 30% too low."}, "notes": ["The force constants are from frozen waves at 8 distinct wavevectors, on a superlattice that is at least 14 Å across.", "The LO–TO splitting is from Born charges and ε∞ found by perturbation theory with r²SCAN.", "The optical frequencies at Γ are without the shift of the longitudinal modes.", "The sums over the modes are given whether or not the crystal survives to each temperature, and leave out anharmonicity and thermal expansion.", "An instability between the calculated wavevectors could be missed, as could a weak one to a uniform strain.", "The Debye temperature is that of a Debye spectrum with the same mean frequency, and can lie far from the usual one, which rests on the sound waves.", "The dispersion's lines are in the reciprocal axes of the conventional cell, and run from Γ up to the wave that doubles the primitive cell. A point with * is interpolated, which is least sure for the lowest branches, and can make a real mode imaginary. At ζ = 0 the longitudinal modes have their shift for that direction. Only the lowest and the highest modes are listed, and … stands for the rest.", "Wavevectors q are in the reciprocal axes of the conventional cell.", "The remaining notes are on the crystal's structure and ground state.", "The gap in r²SCAN is typically 20 to 30% too narrow, by our tests."], "structure": {"cell": {"a": 7.184, "b": 7.265, "c": 8.646, "alpha": 80.21, "beta": 79.17, "gamma": 64.34}, "sites": [["Na", "2i", 0.1151, 0.215, 0.0545], ["Na", "2i", 0.2615, 0.4132, 0.4429], ["Al", "2i", 0.4545, 0.8038, 0.8528], ["H", "2i", 0.0866, 0.4337, 0.7498], ["Si", "2i", 0.0823, 0.0941, 0.6939], ["Si", "2i", 0.3068, 0.9453, 0.3636], ["Si", "2i", 0.3934, 0.4021, 0.813], ["O", "2i", 0.0266, 0.331, 0.6472], ["O", "2i", 0.126, 0.9558, 0.269], ["O", "2i", 0.1397, 0.4997, 0.8195], ["O", "2i", 0.2018, 0.9977, 0.8502], ["O", "2i", 0.2309, 0.9543, 0.5504], ["O", "2i", 0.3649, 0.1334, 0.2869], ["O", "2i", 0.4567, 0.2371, 0.9653], ["O", "2i", 0.4771, 0.5764, 0.7958], ["O", "2i", 0.4942, 0.278, 0.6524]], "relaxed_in": "r²SCAN", "starting_structure": "a measured one from the Crystallography Open Database"}, "values": {"has_imaginary_modes": false, "highest_frequency_cm-1": 2419, "optical_frequencies_at_gamma_cm-1": [75, 90, 108, 108, 119, 123, 126, 131, 139, 142, 143, 147, 150, 159, 163, 167, 178, 179, 186, 187, 200, 203, 208, 213, 214, 229, 234, 243, 260, 264, 283, 296, 304, 306, 322, 329, 329, 347, 350, 367, 369, 381, 398, 399, 408, 410, 420, 422, 424, 439, 449, 467, 475, 486, 507, 523, 559, 567, 580, 599, 661, 663, 674, 709, 721, 735, 760, 772, 805, 901, 911, 938, 946, 974, 992, 1002, 1011, 1019, 1027, 1050, 1051, 1064, 1065, 1099, 1106, 1114, 1120, 1121, 1140, 1288, 1288, 2327, 2356], "highest_longitudinal_frequency_at_gamma_cm-1": 2418, "frequencies_at_zone_boundary_cm-1": {"q = (1/2, 1/2, 1/2)": [61, 71, 82, 92, 93, 106, 113, 120, 125, 126, 135, 135, 141, 148, 148, 159, 167, 170, 172, 174, 180, 182, 193, 194, 197, 204, 218, 220, 224, 234, 245, 248, 256, 265, 281, 284, 316, 317, 326, 329, 351, 358, 368, 378, 383, 389, 402, 416, 419, 424, 431, 443, 454, 458, 458, 468, 481, 519, 540, 557, 581, 582, 604, 667, 670, 687, 706, 722, 735, 751, 772, 788, 898, 912, 944, 952, 981, 989, 1012, 1017, 1021, 1040, 1044, 1056, 1074, 1076, 1104, 1112, 1118, 1122, 1139, 1166, 1286, 1287, 2369, 2375], "q = (0, 0, 1/2)": [61, 71, 72, 72, 87, 92, 115, 117, 123, 127, 129, 133, 140, 142, 148, 150, 154, 160, 168, 171, 178, 179, 186, 194, 200, 204, 212, 221, 237, 239, 248, 261, 275, 279, 296, 302, 313, 330, 331, 336, 339, 348, 355, 381, 389, 402, 406, 407, 411, 415, 423, 432, 441, 460, 466, 471, 490, 504, 515, 547, 580, 596, 601, 658, 665, 674, 725, 725, 744, 753, 780, 798, 903, 911, 944, 947, 990, 994, 1006, 1010, 1021, 1029, 1056, 1057, 1064, 1083, 1104, 1105, 1111, 1119, 1126, 1180, 1289, 1289, 2352, 2356], "q = (1/2, 1/2, 0)": [61, 81, 82, 91, 96, 101, 107, 112, 118, 126, 133, 135, 139, 147, 152, 154, 163, 167, 167, 176, 178, 189, 193, 197, 198, 203, 213, 218, 233, 238, 243, 249, 260, 274, 276, 300, 312, 320, 328, 329, 344, 353, 365, 369, 379, 380, 399, 410, 423, 426, 439, 446, 458, 460, 465, 475, 512, 512, 527, 553, 560, 583, 618, 649, 666, 691, 707, 715, 732, 761, 767, 799, 899, 911, 938, 952, 976, 1010, 1013, 1015, 1018, 1032, 1038, 1064, 1068, 1086, 1092, 1112, 1119, 1127, 1143, 1165, 1286, 1288, 2366, 2372], "q = (0, 1/2, 0)": [65, 70, 78, 97, 97, 105, 114, 116, 121, 122, 128, 133, 140, 142, 151, 153, 158, 161, 161, 163, 171, 180, 183, 195, 203, 210, 213, 222, 223, 236, 246, 263, 266, 268, 299, 300, 312, 324, 334, 346, 354, 357, 363, 364, 383, 387, 405, 406, 412, 424, 425, 435, 449, 462, 465, 473, 483, 508, 518, 542, 583, 583, 627, 636, 667, 686, 702, 710, 744, 758, 780, 800, 905, 906, 939, 949, 978, 992, 1004, 1016, 1019, 1043, 1062, 1068, 1070, 1082, 1095, 1103, 1118, 1127, 1140, 1159, 1290, 1295, 2346, 2363], "q = (1/2, 0, 1/2)": [66, 72, 87, 93, 96, 105, 109, 116, 120, 126, 129, 132, 145, 146, 147, 154, 158, 167, 167, 174, 180, 183, 195, 196, 201, 202, 206, 212, 226, 231, 243, 254, 268, 274, 275, 301, 312, 329, 330, 330, 339, 366, 366, 376, 377, 391, 405, 413, 422, 424, 433, 436, 448, 451, 463, 472, 498, 502, 522, 558, 564, 582, 636, 640, 672, 694, 712, 731, 741, 754, 774, 785, 903, 915, 944, 972, 974, 988, 1011, 1014, 1021, 1026, 1051, 1051, 1059, 1099, 1109, 1111, 1112, 1127, 1132, 1141, 1288, 1289, 2349, 2364], "q = (0, 1/2, 1/2)": [70, 78, 89, 90, 96, 106, 109, 114, 118, 120, 122, 129, 132, 141, 148, 152, 158, 167, 169, 172, 181, 185, 194, 200, 201, 204, 209, 215, 225, 242, 250, 253, 268, 271, 285, 305, 321, 324, 340, 344, 353, 356, 359, 374, 379, 389, 396, 406, 413, 418, 428, 429, 435, 459, 464, 471, 493, 501, 523, 551, 561, 598, 632, 652, 663, 694, 703, 711, 748, 750, 784, 794, 904, 905, 944, 950, 974, 990, 1014, 1016, 1024, 1038, 1052, 1067, 1071, 1081, 1090, 1109, 1115, 1118, 1129, 1176, 1292, 1292, 2348, 2366], "q = (1/2, 0, 0)": [74, 75, 80, 92, 93, 109, 114, 120, 122, 128, 129, 130, 135, 146, 146, 150, 154, 156, 164, 178, 179, 186, 193, 196, 197, 205, 206, 211, 226, 226, 240, 255, 270, 277, 280, 300, 306, 312, 329, 341, 359, 366, 369, 378, 384, 387, 393, 401, 423, 424, 431, 440, 442, 458, 476, 482, 492, 515, 521, 545, 572, 586, 605, 642, 672, 688, 714, 727, 750, 754, 770, 797, 903, 918, 942, 953, 991, 997, 1006, 1015, 1020, 1027, 1047, 1057, 1070, 1084, 1102, 1111, 1121, 1126, 1130, 1140, 1286, 1291, 2342, 2364]}, "dispersion_cm-1": {"(ζ, 0, 0)": {"ζ = 0": [0, 0, 0, 75, 90, 108, 108, 119, 123, 127, 131, 142, 143, 147, 148, 150, 160, "…", 1151, 1287, 1292, 2341, 2356], "ζ = 1/4*": [45, 51, 73, 90, 94, 95, 106, 113, 125, 126, 131, 134, 141, 144, 149, "…", 1145, 1287, 1292, 2341, 2361], "ζ = 1/2": [74, 75, 80, 93, 93, 109, 114, 121, 122, 128, 129, 130, 135, 146, 146, "…", 1140, 1286, 1291, 2342, 2364]}, "(0, ζ, 0)": {"ζ = 0": [0, 0, 0, 75, 90, 108, 108, 121, 123, 127, 131, 139, 142, 143, 147, 150, 162, "…", 1167, 1287, 1294, 2345, 2356], "ζ = 1/4*": [42, 47, 71, 77, 95, 107, 110, 111, 121, 124, 129, 134, 139, 144, 152, "…", 1163, 1288, 1295, 2344, 2362], "ζ = 1/2": [65, 70, 78, 97, 97, 105, 114, 116, 121, 122, 128, 133, 140, 142, 151, 153, "…", 1159, 1289, 1295, 2346, 2363]}, "(0, 0, ζ)": {"ζ = 0": [0, 0, 0, 75, 90, 108, 108, 120, 123, 128, 131, 139, 142, 143, 147, 151, 159, 163, "…", 1179, 1287, 1290, 2350, 2356], "ζ = 1/4*": [36, 39, 52, 80, 91, 102, 112, 119, 120, 128, 131, 136, 139, 142, 145, "…", 1180, 1288, 1290, 2351, 2356], "ζ = 1/2": [61, 71, 72, 72, 87, 92, 115, 117, 123, 127, 129, 133, 140, 141, 147, "…", 1180, 1289, 1289, 2352, 2355]}}, "density_of_states": {"bin_width_cm-1": 200, "percent_of_modes": [26, 23, 16, 10, 6, 15, 2, 0, 0, 0, 0, 2, 0]}, "mean_frequency_cm-1": 546, "mean_frequency_by_element_cm-1": {"Na": 172, "Al": 491, "H": 1507, "Si": 599, "O": 511}, "debye_temperature_of_the_mean_frequency_K": 1048, "widest_gap_cm-1": 1030, "branch_groups": [{"branches": 72, "range_cm-1": [0, 805], "kinetic_energy_percent": {"O": 57, "Si": 18, "Na": 17}}, {"branches": 2, "range_cm-1": [898, 918], "kinetic_energy_percent": {"O": 61, "Si": 36}}, {"branches": 18, "range_cm-1": [938, 1180], "kinetic_energy_percent": {"O": 65, "Si": 22, "H": 11}}, {"branches": 2, "range_cm-1": [1286, 1297], "kinetic_energy_percent": {"H": 93}}, {"branches": 2, "range_cm-1": [2327, 2419], "kinetic_energy_percent": {"H": 91}}], "zero_point_energy_meV_per_atom": 101.6, "vibrational_free_energy_meV_per_atom": {"50 K": 101, "100 K": 100, "200 K": 93, "298 K": 79, "600 K": 8, "1000 K": -136}, "vibrational_entropy_J_per_K_mol_atoms": {"50 K": 1.0, "100 K": 4.0, "200 K": 10.4, "298 K": 15.9, "600 K": 28.8, "1000 K": 40.1}, "isochoric_heat_capacity_J_per_K_mol_atoms": {"50 K": 2.4, "100 K": 6.5, "200 K": 12.1, "298 K": 15.6, "600 K": 20.9, "1000 K": 23.2}, "isochoric_specific_heat_at_298_K_J_per_g_K": 0.824, "mean_on_site_force_constant_N_per_m": {"Na": 46, "Al": 479, "H": 156, "Si": 777, "O": 364}, "rms_displacement_along_one_axis_at_298_K_Å": {"Na": 0.126, "Al": 0.08, "H": 0.145, "Si": 0.078, "O": 0.106}, "rms_displacement_along_one_axis_at_0_K_Å": {"Na": 0.069, "Al": 0.045, "H": 0.121, "Si": 0.043, "O": 0.061}, "rms_displacement_by_axis_at_298_K_Å": {"Na": {"a": 0.138, "b": 0.13, "c": 0.12}, "Al": {"a": 0.078, "b": 0.077, "c": 0.082}, "H": {"a": 0.133, "b": 0.152, "c": 0.145}, "Si": {"a": 0.077, "b": 0.078, "c": 0.076}, "O": {"a": 0.107, "b": 0.107, "c": 0.104}}}, "ground_state": {"method": "r²SCAN", "program": "dft", "energy_above_hull_meV_per_atom": 0, "magnetic_order": "none"}, "notes_on_the_results": {"notes": ["The zone's boundary is listed only where a wave doubles the cell. The softest mode there has 58% of its kinetic energy on O, 28% on Si and 14% on Na. O moves furthest."]}, "run_times": {"this_property": ["r²SCAN single point, 433 runs: from 6 s (32 atoms, 32 k-points) to 69 s (64 atoms, 16 k-points) on 16 vCPUs, summing to 2.3 h.", "r²SCAN DFPT permittivity and Born charges with their ground state (32 atoms, 36 k-points, further k-points of its own for the field's response): 34 s on 16 vCPUs (Intel Xeon).", "phonopy, phonon spectrum and thermal properties from given force constants (32 atoms): 52 s on 4 vCPUs (Intel Xeon).", "phonopy, phonon density of states from given force constants (32 atoms): 16 s on 4 vCPUs (Intel Xeon).", "phonopy, phonon dispersion from given force constants (32 atoms): 2 s on 4 vCPUs (Intel Xeon).", "Together these used 37 vCPU-hours."]}}